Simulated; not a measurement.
{"formula": "ScAl7N8", "space_group": "Cm", "property": "point defect", "of": {"defect": "interstitial H"}, "method": {"name": "r²SCAN supercell at one k-point, searched from several starting structures in PBEsol, corrected for its size, and set against HSE06's band edges, with the energies of the states that are stable or nearly so from a larger supercell of 128 atoms", "program": "VASP 6.6.1, with our DFT code for the band edges and the permittivity, and pydefect 0.10.1 for the correction", "known_error": "Hydrogen's levels were 0.07 eV from measured ones on average in eight semiconductors, though in wide gaps it came out deep where a shallow state is also seen; formation energies were 0.5 eV off for Schottky and Frenkel pairs, nearly all in halides, and a like calculation of neutral oxygen vacancies was 0.8 eV off; those tests had no larger supercell."}, "notes": ["Charges from +1 to −1 were calculated, in a supercell of 64 atoms whose images lie 9.8 Å apart. There, at one mean-value k-point, away from Γ, VASP relaxed 33 defect structures with PBEsol, and then, with r²SCAN, the best at each charge that the defect held. A relaxation stops, often at its first step in the second functional, once it is predicted to gain under 4 meV more in the first or 8 meV in the second, and that gain is counted. One that runs out of steps may have up to 50 meV left. The size correction (after Kumagai and Oba) uses a static permittivity of 8.4 to 10.0 by axis.", "Only its likeliest places were calculated, so a lower one may have been missed. Only the nearest neighbours are listed, so longer bonds may be left out. HSE06 often makes so wide a gap too narrow, by a few tenths of an eV or, in the widest, by over 2 eV, so levels may lie further from one edge or both than is given, and one just inside the true gap may be missed. The edges' error also passes into the formation energies of charged states, and of those with a shallow or localised carrier.", "The remaining notes are on the crystal's structure and ground state.", "The gap in r²SCAN is typically 20 to 30% too narrow, by our tests."], "structure": {"cell": {"a": 10.037, "b": 6.321, "c": 7.426, "beta": 132.42}, "sites": [["Sc", "2a", 0, 0, 0], ["Al", "2a", 0.0914, 0, 0.6677], ["Al", "2a", 0.5068, 0, 0.0055], ["Al", "2a", 0.5827, 0, 0.6645], ["Al", "4b", 0.2544, 0.253, 0.5017], ["Al", "4b", 0.3413, 0.2476, 0.1728], ["N", "2a", 0.2063, 0, 1.0004], ["N", "2a", 0.2828, 0, 0.6683], ["N", "2a", 0.7004, 0, 0.0034], ["N", "2a", 0.762, 0, 0.6476], ["N", "4b", 0.0329, 0.2643, 0.1804], ["N", "4b", 0.4455, 0.2523, 0.5033]], "relaxed_in": "r²SCAN", "starting_structure": "an ordered model of a disordered alloy, made by putting other elements into a structure from the Materials Project or the Crystallography Open Database and relaxing it with the learned potential PET-OMat"}, "values": {"host_band_gap_eV": 5.35, "stable_charges": [1, -1], "transition_levels": [{"charges": "+1/-1", "above_valence_band_eV": 3.35, "below_conduction_band_eV": 2.0}], "formation_energy_with_fermi_level_at_valence_band_top_eV": {"+1": -1.13, "-1": 5.58}, "formation_energy_with_fermi_level_in_mid_gap_eV": 1.54, "growth_for_these_energies": {"favours_the_defect": "most", "chemical_potentials_from_elements_at_0_K_eV": {"H": -0.71}, "in_equilibrium_with": ["H₂ gas at 1000 K and 1 bar"]}}, "ground_state": {"method": "r²SCAN", "program": "our DFT code", "energy_above_hull_meV_per_atom": 84, "magnetic_order": "none"}, "notes_on_the_results": {"notes": ["Aligned by the mean electrostatic potential, HSE06's valence-band top lies 0.64 eV below r²SCAN's, and its conduction-band bottom 0.03 eV above r²SCAN's, whose gap is 4.67 eV with the supercell's settings. Unless it is said below, a deep level stays put while those edges move, so its depth changes by that edge's shift.", "With r²SCAN, VASP also relaxed the states that are stable or nearly so in a larger supercell, of 128 atoms whose images lie 11.9 Å apart, and corrected them likewise. That changed their energies by −0.01 eV at +1, 0.00 eV at 0 and +0.01 eV at −1. The results include those changes, while the structures and any other state's energy are the first cell's. Counting from the valence-band top, the first cell alone gave (+1/−1) at 3.34 eV.", "The level (+1/−1) takes more than one electron at once (negative U), and there the charge 0 lies 1.16 eV higher.", "At a charge of +1, it has 1 N at 1.05 Å. At a charge of −1, it has 2 Al at 1.78 to 1.80 Å and 1 Sc at 1.87 Å.", "With the Fermi level at the valence-band top, the formation energy is 3.38 eV at a charge of 0. By these runs that charge is never stable.", "H₂ is taken as no richer than at 1000 K and 1 bar, and all else is at 0 K. With the Fermi level less than 1.13 eV above the valence-band top its energy is below zero, so it would form until it had pushed the Fermi level back."]}, "run_times": {"this_property": ["Our DFT code, r²SCAN single point (16 atoms, 63 k-points): 8 s on 4 vCPUs (AMD EPYC).", "Our DFT code, HSE06 single point with band energies (16 atoms, 32 k-points, bands at 3 k-points): 47 s on 16 vCPUs (AMD EPYC).", "Our DFT code, r²SCAN single point with band energies (16 atoms, 108 k-points, bands at 4 k-points): 12 s on 4 vCPUs (AMD EPYC).", "Our DFT code, r²SCAN DFPT Γ-point phonons, permittivity and Born charges with their ground state (16 atoms, 63 k-points, 63-point k-mesh for the density and further k-points of its own for the field's response): 95 s on 16 vCPUs (Intel Xeon).", "pydefect, finite-size charge corrections, 35 runs: 2 to 3 s each on 4 vCPUs, summing to 75 s.", "Its runs, timed or not, include those on the perfect crystal, and any on an element, but not those behind its hull of competing phases."]}}